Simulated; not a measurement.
{"material": "amorphous InGaZnO₄", "defect": "Zn vacancy", "method": "These results are calculated by density functional theory, in the hybrid HSE06 unless a key names another functional. The film is modelled by 6 periodic cells, with no surface, which were chosen from 8 for a low energy and a wide gap. First the learned potential PET-MAD-S 1.6 quenched them from the melt at about 60 K/ps, with springs to keep hot anions from pairing. r²SCAN then aged each by keeping whichever of over 100 local disturbances lowered it, and r²SCAN+rVV10 relaxed it to zero stress. Plain r²SCAN then relaxed its atoms once more. Each site is a random Zn atom of a cell. The film only relaxes about the defect, and isn't melted or annealed with it. The search can move the defect by a bond or more, and to another place at each charge. Our plane-wave PAW DFT code relaxed each charge at fixed volume and spin, first in r²SCAN (500 eV) from distorted starts and from the neighbouring charges' structures, and then in HSE06 (450 eV) from the best of those, at the k-point (¼, ¼, ¼), with Γ too for the band edges. Spin–orbit coupling and zero-point motion are left out. Charged cells have Kumagai and Oba's correction, and vertical levels that of Gake et al., both in our own code, with the film's dielectric constants from perturbation theory in r²SCAN, at Γ in one to three of its cells. A carrier that is trapped away from the defect gets a point charge of its own, even in a neutral cell. Where such a neutral has one pair and no spin, the defect's point charge is shifted by the dipole of the ions' moves. With a distant carrier the correction is rough, and can be off by more than the error stated below.", "known_error": "In our tests, mostly on vacancies, H and main-group guests in oxides and nitrides, a site's thermodynamic level in HSE06 moved by 0.05 eV in VASP at the same structures (root mean square), by 0.2 in a cell four times as large, and by 0.2 with 60% more starts, which moved a mean of six sites by 0.1. Most hardly moved, and a few by 1 eV or more. Those starts moved HSE06's vertical levels by 0.4 eV, and formation energies in both HSE06 and r²SCAN by 0.2, apart from two sites in Si₃N₄. Where we compared them, HSE06's gaps of such cells lay from about 1.5 eV under measured ones (SiO₂ and AlN) to about 1 over (Nb₂O₅), so whether a level near an edge is in a real film's gap isn't settled.", "check_against_measurements": "In HSE06, eleven vertical levels in amorphous oxides were 0.9 eV from measured absorption, photoemission and detrapping energies (root mean square), which misses our bar of 0.6, though an absorption also has the attraction that these leave out. The error in a change was 1.2 eV, against 2.1 for predicting none. HSE06's thermodynamic levels in two silicate glasses failed against redox potentials in melts: under 80% of pairs were in order, and changes were worse than predicting none. A melt compensates each charge and these cells don't, and the errors follow the defect's charge, by about 1 eV for each unit.", "definitions": "A level is the Fermi level at which two relaxed charges are equal in energy, whatever barrier lies between them. A vertical level keeps the atoms of its first charge, and has no attraction between electron and hole. Each method's edges are its own highest filled and lowest empty levels of the same cell with nothing added. They can be tail states, and they and the film's own traps can lie on the miscoordinated atoms that a fast quench leaves. U is the level at which a charge gains an electron less that at which it loses one. It is given only at sites where every carrier is on or beside the defect, so its mean needn't be the difference of the mean levels. A carrier counts as spread if under about half of it lies in a sphere of 15 atoms' volume. So small a cell can't hold a shallow, hydrogen-like state. A state with no unpaired electron is spin-restricted. Each method has its own state of each charge, which is the lowest that it found before any correction, except that one with a spread carrier has to be 0.7 eV lower to count, and one with a carrier trapped elsewhere 0.5 eV. Charges that weren't tried can be lower, as the film itself can trap further carriers. A bond is any contact within 0.45 Å of the covalent radii's sum that no third atom bridges at over 80°. But two cations, or two anions, that have two N or O neighbours in common count as bonded only if they share a filled orbital near the gap. Formation energies have the Fermi level at the method's own valence edge, and exchange atoms with hcp Zn. They leave out what the glass itself gained, where undoing the defect shows a gain. That as first relaxed is of the vacancy where it was made, with no search. An atom's spin or share is that in its Voronoi cell. Where a state lists contacts between the film's cations, two that have an N or O neighbour in common appear only if they share a filled orbital near the gap. A real bond can be missing from that list.", "charges_tried": ["0", "−1", "−2"], "site": "2 of 6", "place_angstrom": [10.63, 7.55, 2.73], "bonds_of_the_Zn_that_was_there_in_r2scan": "O at 2.03, O at 2.07, O at 2.08, O at 2.10, O at 2.19 Å", "the_host_cells_atoms_by_number_of_bonds_in_r2scan": {"Ga": {"4": 6, "5": 8, "6": 1}, "In": {"5": 10, "6": 5}, "O": {"3": 24, "4": 36}, "Zn": {"4": 9, "5": 6}}, "structure_before_relaxing_made_from_the_r2scan_host": {"lattice_angstrom": [[10.762, 0.066, 0.097], [0.063, 10.805, 0.177], [0.095, 0.18, 10.939]], "positions_angstrom": {"Ga1": [2.59, 1.94, 9.95], "Ga2": [9.46, 5.18, 1.3], "Ga3": [8.39, 5.13, 3.94], "Ga4": [1.26, 4.55, 8.1], "Ga5": [6.29, 9.72, 11.12], "Ga6": [4.01, 0.73, 1.12], "Ga7": [6.74, 2.55, 2.58], "Ga8": [10.68, 6.8, 5.81], "Ga9": [8.2, 8.57, 4.91], "Ga10": [0.87, 7.82, 10.65], "Ga11": [3.27, 10.95, 4.59], "Ga12": [10.82, 9.31, 8.26], "Ga13": [5.03, 8.96, 6.16], "Ga14": [10.84, 10.17, 5.41], "Ga15": [7.65, 3.0, 7.92], "In16": [9.28, 6.02, 9.02], "In17": [0.11, 2.49, 3.29], "In18": [4.53, 4.32, 8.61], "In19": [1.58, 4.73, 0.12], "In20": [3.79, 6.86, 1.08], "In21": [5.02, 1.25, 7.4], "In22": [2.47, 7.81, 7.76], "In23": [6.45, 4.66, 0.59], "In24": [7.12, 6.26, 6.6], "In25": [5.58, 7.35, 9.18], "In26": [9.94, 1.98, 0.24], "In27": [10.5, 1.49, 8.12], "In28": [7.66, 9.73, 8.04], "In29": [9.11, 10.71, 2.88], "In30": [1.54, -0.77, 1.87], "O31": [0.79, 1.58, 9.8], "O32": [6.65, 2.2, 6.33], "O33": [8.01, 4.81, 7.81], "O34": [10.56, 5.55, 7.14], "O35": [3.7, 5.92, 4.23], "O36": [1.93, 3.27, 3.97], "O37": [2.5, 5.78, 7.56], "O38": [8.74, 2.41, 9.47], "O39": [5.19, 3.3, 3.35], "O40": [0.21, 6.23, 1.0], "O41": [3.24, 0.99, 2.78], "O42": [0.17, 4.73, 9.59], "O43": [0.91, 6.65, 4.17], "O44": [9.47, 10.35, 9.03], "O45": [1.7, 10.01, 4.28], "O46": [2.45, 6.85, 10.43], "O47": [6.78, 5.02, 4.88], "O48": [5.78, 6.3, 1.88], "O49": [5.98, 2.78, 8.81], "O50": [10.55, 3.63, 1.44], "O51": [3.52, 1.16, 5.84], "O52": [9.92, 0.97, 4.46], "O53": [4.34, 8.73, 8.19], "O54": [4.11, 3.74, 6.53], "O55": [4.89, 8.53, 10.82], "O56": [5.25, 6.01, 7.52], "O57": [10.02, 9.07, 4.0], "O58": [6.51, 7.97, 5.59], "O59": [0.98, 3.03, 7.03], "O60": [4.65, 9.75, 4.46], "O61": [8.87, 6.41, 2.65], "O62": [7.66, 8.47, 0.38], "O63": [3.41, 2.37, 0.53], "O64": [7.3, 1.08, 3.52], "O65": [8.87, 6.82, 5.34], "O66": [8.54, 0.46, 0.73], "O67": [9.07, 2.29, 6.86], "O68": [7.85, 4.05, 2.41], "O69": [2.81, 10.54, 0.41], "O70": [7.53, 7.61, 8.38], "O71": [5.66, 10.69, 1.51], "O72": [9.84, 4.11, 4.41], "O73": [6.04, 10.35, 6.89], "O74": [6.3, 2.59, 0.79], "O75": [10.92, 0.94, 1.97], "O76": [0.5, 8.24, 6.59], "O77": [1.64, 9.1, 9.21], "O78": [10.29, 7.79, 9.43], "O79": [2.63, 3.78, 9.35], "O80": [3.59, 0.92, 8.82], "O81": [8.37, 5.52, 10.86], "O82": [0.57, 10.71, 7.01], "O83": [2.87, 4.91, 1.76], "O84": [3.44, 7.96, 5.93], "O85": [5.09, 5.59, 10.27], "O86": [6.61, 10.75, 9.64], "O87": [8.71, 9.92, 6.14], "O88": [10.83, 8.96, 1.07], "O89": [7.55, 9.1, 3.23], "O90": [2.63, 8.15, 2.28], "Zn91": [9.31, 9.74, 10.92], "Zn92": [3.38, 3.04, 2.48], "Zn93": [2.5, 2.79, 5.85], "Zn94": [7.36, 7.53, 2.01], "Zn95": [2.01, 5.19, 3.55], "Zn96": [7.1, 1.61, 10.35], "Zn97": [2.75, 7.88, 4.16], "Zn98": [6.07, 10.35, 3.41], "Zn99": [5.56, 3.35, 5.28], "Zn100": [5.35, 5.39, 3.52], "Zn101": [10.04, 3.86, 6.28], "Zn102": [8.13, 1.13, 5.47], "Zn103": [3.49, 9.87, 9.66], "Zn104": [3.84, 5.79, 6.11]}}, "gap_in_hse06_ev": 2.61, "gap_in_r2scan_ev": 1.39, "levels": [{"charges": "0/−1", "above_valence_edge_in_hse06_ev": 1.67, "below_conduction_edge_in_hse06_ev": 0.94, "above_valence_edge_in_r2scan_ev": 0.45}, {"charges": "−1/−2", "above_valence_edge_in_hse06_ev": 1.11, "below_conduction_edge_in_hse06_ev": 1.51, "above_valence_edge_in_r2scan_ev": 0.44}, {"charges": "0/−2", "above_valence_edge_in_hse06_ev": 1.39, "below_conduction_edge_in_hse06_ev": 1.22, "above_valence_edge_in_r2scan_ev": 0.45}], "vertical_levels": [{"from_charge": "−1", "to_charge": "−2", "above_valence_edge_in_hse06_ev": 2.79, "below_conduction_edge_in_hse06_ev": -0.17, "notes_on_hse06": ["Here it lies within the conduction band."]}], "u_by_charge_in_hse06_ev": {"−1": -0.57}, "neutral_formation_energy_as_first_relaxed_in_r2scan_ev": 5.37, "states_in_hse06": [{"charge": "0", "unpaired_electrons": 0, "carriers": "on or beside the defect", "lowest_of_the_charges_tried_at_fermi_levels": "below 1.39 eV", "formation_energy_in_r2scan_ev": 5.2, "Zn_atoms_that_moved_over_1.2_angstrom_and_may_have_moved_the_defect": 1, "new_bonds_between_anions": ["O35–O43 at 1.45 Å"], "other_minima": [{"uncorrected_energy_over_this_in_hse06_ev": 0.65, "unpaired_electrons": 2, "carriers": "some trapped elsewhere in the film"}], "unpaired_electrons_tried_in_either_method": [0, 2], "starts": {"HSE06": 3, "r²SCAN": 25}, "largest_force_ev_per_angstrom": 0.044, "relaxed_positions_of_atoms_that_moved_over_0.15_angstrom": {"Ga1": [2.44, 1.87, 10.1], "Ga2": [9.52, 5.37, 1.21], "Ga3": [8.23, 4.76, 3.7], "Ga6": [4.11, 1.04, 1.12], "Ga7": [6.06, 2.41, 2.71], "Ga9": [8.33, 8.68, 4.91], "Ga10": [0.96, 7.79, 10.54], "Ga11": [3.3, 11.42, 4.51], "Ga12": [10.91, 9.21, 8.18], "Ga14": [10.86, 10.39, 5.26], "Ga15": [7.49, 3.06, 8.07], "In18": [4.36, 4.46, 8.51], "In19": [1.75, 4.63, 0.09], "In22": [2.61, 7.78, 7.59], "In23": [6.68, 4.11, 0.12], "In26": [9.81, 2.09, 0.28], "In27": [10.68, 1.35, 8.01], "In29": [8.95, 10.83, 2.92], "In30": [1.31, -0.78, 1.76], "O31": [0.62, 1.6, 9.81], "O35": [1.92, 5.11, 4.74], "O36": [2.0, 2.37, 3.97], "O37": [2.54, 5.74, 7.75], "O38": [8.13, 2.9, 10.04], "O39": [4.88, 3.66, 3.54], "O41": [4.31, 1.26, 2.95], "O43": [1.05, 6.22, 4.4], "O45": [1.82, 10.28, 4.08], "O48": [5.58, 6.87, 2.18], "O49": [5.76, 2.9, 8.79], "O50": [10.28, 3.67, 1.59], "O51": [3.51, 1.21, 6.01], "O52": [9.79, 1.11, 4.53], "O53": [4.42, 8.72, 7.95], "O54": [3.97, 3.9, 6.41], "O55": [4.82, 8.54, 10.59], "O57": [10.07, 9.27, 4.01], "O60": [4.48, 9.83, 4.57], "O61": [8.71, 6.19, 2.66], "O63": [2.79, 2.52, 0.82], "O64": [7.12, 1.12, 3.54], "O65": [8.95, 7.0, 5.48], "O67": [8.97, 2.2, 7.29], "O68": [7.24, 3.89, 2.29], "O69": [2.81, 10.75, 0.59], "O71": [5.54, 10.5, 1.41], "O72": [9.61, 3.93, 4.51], "O74": [5.67, 2.3, 0.84], "O75": [10.74, 0.98, 1.99], "O76": [0.73, 8.12, 6.6], "O77": [1.78, 9.04, 9.09], "O78": [10.39, 7.71, 9.32], "O80": [3.58, 0.92, 9.0], "O82": [0.69, 10.62, 6.88], "O83": [2.77, 5.17, 1.86], "O84": [3.59, 7.6, 5.66], "O85": [5.24, 5.54, 10.33], "O88": [10.94, 9.07, 0.72], "Zn92": [3.08, 3.42, 2.72], "Zn95": [1.37, 6.5, 2.53], "Zn96": [7.0, 1.36, 10.64], "Zn97": [3.04, 8.52, 4.09], "Zn98": [5.92, 10.29, 3.34], "Zn99": [5.56, 3.54, 5.41], "Zn100": [5.62, 5.37, 3.21], "Zn101": [9.78, 3.82, 6.43], "Zn102": [7.97, 1.13, 5.55], "Zn104": [3.43, 5.68, 5.87]}}, {"charge": "−1", "unpaired_electrons": 1, "carriers": "on or beside the defect", "formation_energy_in_r2scan_ev": 5.64, "correction_included_in_hse06_ev": 0.35, "atoms_with_most_spin": [{"atom": "O90", "spin": 0.57, "from_where_the_vacancy_was_made_angstrom": 2.9, "bonds": "Zn at 1.95, In at 2.18, In at 2.29 Å"}, {"atom": "O69", "spin": 0.37, "from_where_the_vacancy_was_made_angstrom": 4.1, "bonds": "Ga at 1.82, In at 2.16, Zn at 2.19 Å"}], "other_minima": [{"uncorrected_energy_over_this_in_hse06_ev": -0.13, "unpaired_electrons": 1, "carriers": "some trapped elsewhere in the film"}, {"uncorrected_energy_over_this_in_hse06_ev": 0.29, "unpaired_electrons": 1}], "unpaired_electrons_tried_in_either_method": [1], "starts": {"HSE06": 3, "r²SCAN": 12}, "largest_force_ev_per_angstrom": 0.014, "relaxed_positions_of_atoms_that_moved_over_0.15_angstrom": {"Ga2": [9.56, 5.33, 1.29], "Ga3": [8.33, 4.9, 3.81], "Ga6": [3.75, 0.47, 1.38], "Ga7": [6.51, 2.46, 2.55], "Ga11": [3.33, 10.97, 4.73], "Ga14": [10.76, 10.42, 5.38], "In21": [5.01, 1.14, 7.61], "In29": [8.94, 10.85, 2.91], "In30": [0.98, -1.14, 2.17], "O37": [2.61, 5.73, 7.68], "O40": [0.28, 6.22, 0.86], "O41": [3.79, 1.12, 3.08], "O43": [1.14, 6.65, 4.32], "O45": [1.69, 10.25, 4.32], "O51": [3.48, 1.1, 6.08], "O52": [9.8, 1.17, 4.48], "O57": [10.09, 9.35, 3.95], "O60": [4.58, 9.65, 4.54], "O61": [8.73, 6.26, 2.65], "O63": [2.96, 2.01, 0.76], "O64": [7.12, 1.05, 3.55], "O65": [8.96, 7.0, 5.45], "O66": [8.42, 0.56, 0.75], "O68": [7.78, 3.81, 2.38], "O69": [2.69, 9.95, 0.98], "O74": [6.04, 2.63, 0.78], "O76": [0.63, 8.21, 6.69], "O80": [3.64, 0.78, 9.17], "O88": [10.73, 9.06, 0.84], "Zn103": [3.42, 9.72, 9.87]}}, {"charge": "−2", "unpaired_electrons": 0, "lowest_of_the_charges_tried_at_fermi_levels": "above 1.39 eV", "formation_energy_in_r2scan_ev": 6.09, "correction_included_in_hse06_ev": 0.92, "unpaired_electrons_tried_in_either_method": [0], "starts": {"HSE06": 2, "r²SCAN": 8}, "largest_force_ev_per_angstrom": 0.029, "relaxed_positions_of_atoms_that_moved_over_0.15_angstrom": {"Ga2": [9.59, 5.3, 1.29], "Ga3": [8.35, 4.96, 3.84], "Ga7": [6.62, 2.46, 2.54], "Ga14": [10.86, 10.35, 5.35], "In30": [1.38, -1.0, 1.87], "O40": [0.31, 6.19, 0.82], "O41": [3.58, 1.11, 2.9], "O43": [1.09, 6.57, 4.37], "O45": [1.7, 10.14, 4.2], "O57": [9.98, 9.26, 4.13], "O61": [8.8, 6.27, 2.66], "O63": [3.24, 2.28, 0.58], "O65": [8.9, 6.95, 5.45], "O68": [7.79, 3.88, 2.39], "O69": [2.75, 10.42, 0.51], "O87": [8.57, 10.03, 6.2], "O88": [10.83, 9.06, 0.83]}}]}